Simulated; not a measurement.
{"series": "Te in place of Zn at the dislocations of ZnTe", "what_changes": "the dislocation", "about": "These values are gathered from the members' own records, and the series may have further members that aren't given here. A pair of members is compared in the methods that have both. The methods disagree on it if two put it in opposite orders, each by more than any stated margin, and it's otherwise too close to tell if one is within that margin. Signs are counted likewise. A percentage is null where the mean size is within the margin. Agreement between methods doesn't show that they're right.", "quantities": [{"quantity": "the binding energy at the best place found, with the Fermi level at mid-gap unless a note says otherwise, in eV (positive for attraction)", "methods_and_checks": ["Plane-wave PAW DFT, on periodic arrays of dislocations 1 to 4 nm apart. r²SCAN relaxed the structures, and the other methods are single points. This kind of calculation missed its small check against measurements. In Si, r²SCAN binds neutral O 44% and neutral B 90% more strongly than measured, and neutral Au 53% more weakly, though measurements average over sites. A weaker check of sites, mostly against images of nitride alloys, passed with 9 of 10: in eight cases in GaN, AlN and diamond (four from one experiment) r²SCAN puts the solute on the observed side of the core, as its size alone would, and in GaN it picks the dislocation that gathers more Al, but not the one that gathers more Mg. Binding energies in other hosts, and the charge levels, are unchecked."], "members": [{"member": "30° Shockley partial (Te core)", "note": "Its record lists doubts.", "r²SCAN": 1.12, "HSE06": 1.1, "dielectric-dependent r²SCAN hybrid": 1.11}, {"member": "30° Shockley partial (Zn core)", "note": "Its charge is −2 at the core and 0 in the perfect crystal. Its record lists doubts.", "r²SCAN": 1.94, "HSE06": 1.86, "dielectric-dependent r²SCAN hybrid": 1.99}, {"member": "perfect screw dislocation (glide set)", "note": "Its charge is −2 at the core and 0 in the perfect crystal. Its record lists doubts.", "r²SCAN": 2.28, "HSE06": 2.14, "dielectric-dependent r²SCAN hybrid": 2.31}], "agreement": {"margin": 0.03, "all methods": {"on_each_member's_sign": {"agree": 3, "disagree": 0}, "on_each_pair's_order": {"agree": 3, "disagree": 0}}, "HSE06 against r²SCAN": {"on_each_member's_sign": {"agree": 3, "disagree": 0}, "on_each_pair's_order": {"agree": 3, "disagree": 0}, "mean_difference": -0.08, "mean_absolute_difference_as_percent_of_the_mean_size": 4.5, "mean_absolute_difference_in_changes_between_members_as_percent_of_their_mean_size": 10.3}, "dielectric-dependent r²SCAN hybrid against r²SCAN": {"on_each_member's_sign": {"agree": 3, "disagree": 0}, "on_each_pair's_order": {"agree": 3, "disagree": 0}, "mean_difference": 0.0233, "mean_absolute_difference_as_percent_of_the_mean_size": 1.7, "mean_absolute_difference_in_changes_between_members_as_percent_of_their_mean_size": 5.2}}}]}